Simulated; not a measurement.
{"material": "amorphous SiO₂/largely crystalline HfO₂ with an oxide layer of 75% Pr and 25% Zr", "family": "dipole layers between amorphous silica and largely crystalline hafnia", "design": {"dopant": "Zr", "codopant": "Pr", "share": 75}, "added_cations_1e14_per_cm2": {"Pr": 5.44, "Zr": 1.81}, "method": "Learned potentials made this structure. NEP89 quenched the two films, and PET-MAD relaxed them, and then, with every mass set to 25 u, melted the middle of the stack at 5000 K, held it at 3200 K for 4.5 ps, cooled it to 1400 K in 9 ps and then to 100 K, and relaxed it. r²SCAN in our DFT code at 500 eV (PAW, Γ point, dipole correction) then relaxed it for up to 12 steps, towards 0.12 eV/Å. Atoms tagged 0 stayed where the potentials put them, and those tagged 2 moved as one body. The undoped stacks' and crystalline oxides' values were calculated beforehand in our DFT code, with the same PAW files. A threshold shift is the vacuum step of a blank, which is the same stack with a layer of HfO₂, less this stack's. The learned potential is poor for open 4f shells, so it melted La in place of Pr, and only the DFT relaxation tells the two apart. There Pr is trivalent, with its 4f electrons held in the core, so their levels are left out of the gap.", "check_against_measurements": "This method missed its check: for six elements, differences between mean shifts were 0.32 V off, where 0.25 was allowed and predicting no change gives 0.44. That supports a large change's direction, and not its size. The other quantities are unchecked. No measured shift was compared for Pr. No measured shift was compared for Zr.", "limits": "There is no silicon channel, gate metal or fixed charge, and the layer was put at the interface by hand. The potentials have no explicit long-range electrostatics. PET-MAD's energies favour large dipoles more than r²SCAN's do, so it probably exaggerates differences between layers. The slab's free faces can set its gap. The melt's height is fixed by an assumed volume for each oxide, which the added thickness mostly repeats.", "note": "This is one small glass. Its step scatters from glass to glass by 0.6 to 1.2 V, depending on the layer, so only the mean of many is a prediction. A state's shares are as our DFT code divides it among the atoms, and another division would give other shares.", "caution": "Some of these results are doubtful; see the notes after them.", "zero_of_the_shifts": "The blank only adds HfO₂ to HfO₂, which should shift nothing, yet its vacuum step lies 0.26 ± 0.05 V from that of the stack with no layer, for an unknown cause. So the zero of these shifts is unsure by about that much, and those from the blank were mostly more negative than the measured ones.", "threshold_shift_of_all_cells_V": {"mean": -0.411, "standard_error": 0.062, "cells": 128, "mean_from_the_stack_with_no_layer": -0.146}, "r2SCAN": {"vacuum_step_hafnia_less_silica_eV": -0.29, "slab_gap_eV": 3.808, "highest_filled_state_shares": {"O": 0.95, "Si": 0.0, "Hf": 0.05, "Pr": 0.0, "Zr": 0.0}, "lowest_empty_state_shares": {"O": 0.42, "Si": 0.02, "Hf": 0.14, "Pr": 0.4, "Zr": 0.02}, "threshold_shift_V": -1.21, "largest_force_left_eV_per_angstrom": 0.187, "dopants": {"Pr": {"effective_coordination_number": 5.86, "oxygen_bond_angstrom": 2.436, "share_of_its_oxygens_on_Si": 0.48, "share_of_its_oxygens_on_Hf": 0.67}, "Zr": {"effective_coordination_number": 5.22, "oxygen_bond_angstrom": 2.091, "share_of_its_oxygens_on_Si": 0.18, "share_of_its_oxygens_on_Hf": 0.73}}, "Si_O_Si_bridges": 42, "oxygens_on_one_Si": 12, "O_O_bonds": 0}, "structure_from_the_learned_potentials": {"cell_angstrom": [10.5, 10.5, 29.0], "elements": "O Si O O O O Si O O O Si O O O Si O O Si O Si O Si O O O Si O Si Si O Si Si O O O O Si O O O O O Si O O O O O Si Si Si Si O O O O O O O O Si O O Si Si Si O O Si O Si O O Hf O Hf Hf Hf Hf O Hf O Hf Hf O O Hf O Hf O Hf O Hf O O Hf O O O Hf O Hf O O O O O O O O O O Hf O O O O O O O O O O O Hf Hf Hf O Hf O O Hf O O O O Hf O Hf O Hf O O O O O Pr O O O O O Pr Pr O O Pr Pr Pr O O O Zr Zr O", "tags": "010100001001101001000101011101000010001111011110110101011011111010010011112211221221121212112222111112212221122121222111122212211112121112222121111111111111111111111", "positions_angstrom": [[2.121, 7.28, 5.09], [6.451, 8.531, 9.823], [10.264, 1.556, 7.825], [4.56, 7.894, 19.462], [2.691, 8.242, 7.58], [8.355, 8.876, 6.645], [4.831, 10.38, 5.974], [0.05, 10.174, 5.864], [5.691, 1.178, 10.951], [6.27, 8.581, 8.213], [0.687, 0.964, 6.602], [4.674, 6.864, 13.276], [1.526, 2.455, 9.667], [10.127, 7.461, 5.461], [3.971, 6.934, 14.788], [0.096, 8.623, 7.877], [5.405, 4.219, 6.24], [5.153, 5.965, 10.014], [1.073, 3.748, 7.43], [0.381, 2.865, 8.584], [3.674, 9.359, 5.396], [9.19, 3.294, 10.958], [3.021, 3.514, 5.567], [9.33, 5.942, 13.727], [0.8, 4.905, 5.106], [5.256, 5.351, 12.902], [6.762, 5.359, 13.495], [6.962, 1.511, 11.919], [0.868, 6.426, 5.674], [5.241, 4.958, 11.305], [1.425, 3.586, 5.855], [3.498, 0.993, 8.197], [4.831, 1.484, 5.5], [4.603, 10.494, 7.566], [7.829, 9.1, 10.491], [6.742, 6.724, 6.483], [9.913, 8.779, 6.415], [4.023, 2.496, 7.799], [3.417, 0.642, 9.762], [1.798, 4.794, 10.802], [9.638, 7.111, 18.37], [8.211, 2.017, 11.0], [6.857, 8.356, 6.727], [3.67, 6.595, 10.154], [1.927, 6.893, 12.252], [9.675, 3.583, 9.426], [6.366, 6.99, 10.296], [1.055, 6.288, 7.293], [2.19, 6.378, 10.758], [8.239, 4.741, 13.33], [1.317, 7.613, 8.183], [9.148, 7.479, 14.22], [0.813, 2.128, 5.452], [0.09, 8.156, 14.437], [2.126, 0.716, 7.344], [3.683, 10.462, 12.286], [6.411, 2.48, 13.032], [6.137, 9.443, 5.731], [10.046, 9.77, 12.001], [1.277, 7.273, 9.754], [4.465, 0.114, 10.891], [0.09, 3.078, 11.787], [10.208, 1.842, 16.723], [5.452, 5.758, 6.854], [8.49, 9.44, 11.952], [3.242, 7.932, 6.062], [4.287, 6.706, 6.247], [5.14, 9.22, 10.455], [4.372, 2.923, 6.256], [5.309, 5.519, 8.46], [1.584, 3.19, 11.098], [8.467, 4.508, 11.727], [4.903, 2.693, 18.358], [1.526, 2.898, 17.078], [2.643, 3.51, 21.889], [4.393, 4.924, 22.374], [4.606, 4.393, 16.54], [6.214, 3.956, 19.475], [4.393, 10.171, 22.388], [6.148, 6.036, 22.094], [6.078, 9.129, 19.364], [9.642, 3.506, 21.893], [0.893, 4.922, 22.374], [2.681, 8.442, 19.645], [8.583, 5.431, 16.589], [2.643, 0.784, 22.092], [9.556, 8.612, 19.753], [4.392, 8.797, 23.86], [9.651, 3.718, 19.736], [7.889, 3.549, 23.847], [3.55, 1.274, 19.004], [9.592, 9.756, 18.023], [9.644, 2.255, 23.476], [2.642, 8.758, 21.904], [4.39, 3.552, 23.845], [0.894, 10.17, 22.388], [8.149, 10.054, 20.21], [2.259, 8.656, 17.554], [0.742, 4.749, 20.373], [3.133, 9.941, 16.313], [7.525, 7.679, 19.55], [7.895, 4.922, 22.378], [0.893, 6.356, 23.905], [7.714, 0.512, 16.253], [4.394, 1.113, 23.905], [6.14, 3.512, 21.89], [6.141, 8.759, 21.905], [1.967, 6.661, 19.297], [7.925, 4.694, 20.209], [0.894, 1.112, 23.906], [0.896, 3.55, 23.845], [9.865, 1.817, 19.713], [2.644, 7.503, 23.484], [6.59, 0.67, 18.773], [7.899, 6.356, 23.908], [9.643, 0.779, 22.097], [6.145, 0.784, 22.094], [4.52, 0.023, 17.716], [3.119, 3.078, 15.762], [2.22, 2.806, 19.113], [0.901, 9.446, 20.162], [9.644, 6.034, 22.09], [9.641, 8.755, 21.903], [4.393, 6.357, 23.904], [6.003, 1.348, 16.895], [7.892, 10.169, 22.39], [6.144, 2.26, 23.475], [1.768, 10.38, 14.886], [2.604, 4.741, 19.656], [7.912, 2.92, 18.136], [2.227, 0.962, 17.458], [2.644, 2.26, 23.474], [4.146, 10.312, 20.241], [2.642, 6.036, 22.089], [4.509, 4.755, 20.246], [8.339, 7.832, 15.603], [8.581, 0.898, 18.593], [7.894, 1.111, 23.91], [9.645, 7.502, 23.484], [0.894, 8.797, 23.86], [6.145, 7.505, 23.486], [6.45, 8.51, 17.354], [7.889, 8.796, 23.861], [2.813, 4.797, 17.622], [5.928, 3.083, 15.893], [0.042, 4.153, 17.97], [4.279, 2.057, 13.748], [0.571, 4.161, 15.601], [6.098, 5.231, 17.997], [4.204, 4.447, 13.726], [2.528, 2.774, 12.289], [8.649, 3.536, 14.301], [1.623, 4.75, 13.702], [1.648, 9.202, 12.82], [4.976, 0.431, 15.346], [4.999, 6.197, 15.79], [0.918, 6.392, 17.105], [6.409, 9.094, 14.986], [10.055, 10.21, 15.847], [4.02, 8.528, 15.064], [7.493, 0.095, 12.618], [8.194, 8.254, 13.099], [7.619, 6.852, 17.673], [9.05, 3.592, 16.293], [2.471, 6.4, 15.042]]}, "structure_after_r2SCAN": {"cell_angstrom": [10.5, 10.5, 29.0], "elements": "O Si O O O O Si O O O Si O O O Si O O Si O Si O Si O O O Si O Si Si O Si Si O O O O Si O O O O O Si O O O O O Si Si Si Si O O O O O O O O Si O O Si Si Si O O Si O Si O O Hf O Hf Hf Hf Hf O Hf O Hf Hf O O Hf O Hf O Hf O Hf O O Hf O O O Hf O Hf O O O O O O O O O O Hf O O O O O O O O O O O Hf Hf Hf O Hf O O Hf O O O O Hf O Hf O Hf O O O O O Pr O O O O O Pr Pr O O Pr Pr Pr O O O Zr Zr O", "tags": "010100001001101001000101011101000010001111011110110101011011111010010011112211221221121212112222111112212221122121222111122212211112121112222121111111111111111111111", "positions_angstrom": [[2.121, 7.28, 5.09], [6.464, 8.58, 9.828], [10.264, 1.556, 7.825], [4.513, 8.009, 19.277], [2.691, 8.242, 7.58], [8.355, 8.876, 6.645], [4.831, 10.38, 5.974], [0.05, 10.174, 5.864], [5.736, 1.278, 10.809], [6.27, 8.581, 8.213], [0.687, 0.964, 6.602], [4.687, 7.01, 13.004], [1.534, 2.511, 9.676], [10.127, 7.461, 5.461], [4.073, 7.206, 14.53], [0.096, 8.623, 7.877], [5.405, 4.219, 6.24], [5.151, 6.013, 9.99], [1.073, 3.748, 7.43], [0.381, 2.865, 8.584], [3.674, 9.359, 5.396], [9.214, 3.428, 10.907], [3.021, 3.514, 5.567], [9.4, 6.147, 13.611], [0.8, 4.905, 5.106], [5.345, 5.502, 12.795], [6.856, 5.614, 13.324], [6.952, 1.653, 11.836], [0.868, 6.426, 5.674], [5.242, 4.972, 11.246], [1.425, 3.586, 5.855], [3.498, 0.993, 8.197], [4.831, 1.484, 5.5], [4.603, 10.494, 7.566], [7.858, 9.156, 10.457], [6.742, 6.724, 6.483], [9.913, 8.779, 6.415], [4.023, 2.496, 7.799], [3.409, 0.648, 9.753], [1.785, 4.908, 10.804], [9.598, 7.267, 18.16], [8.207, 2.184, 10.949], [6.857, 8.356, 6.727], [3.676, 6.657, 10.121], [1.978, 7.028, 12.261], [9.696, 3.651, 9.368], [6.361, 7.036, 10.292], [1.055, 6.288, 7.293], [2.21, 6.482, 10.773], [8.317, 4.966, 13.184], [1.317, 7.613, 8.183], [9.204, 7.654, 14.172], [0.813, 2.128, 5.452], [0.173, 8.279, 14.433], [2.126, 0.716, 7.344], [3.749, 10.639, 12.273], [6.369, 2.614, 12.932], [6.137, 9.443, 5.731], [10.077, 9.916, 11.942], [1.274, 7.335, 9.759], [4.515, 0.211, 10.868], [0.095, 3.176, 11.758], [10.234, 2.066, 16.391], [5.452, 5.758, 6.854], [8.521, 9.59, 11.896], [3.242, 7.932, 6.062], [4.287, 6.706, 6.247], [5.174, 9.293, 10.471], [4.372, 2.923, 6.256], [5.309, 5.519, 8.46], [1.588, 3.301, 11.079], [8.548, 4.72, 11.585], [4.866, 2.716, 18.424], [1.475, 3.129, 16.857], [2.607, 3.655, 21.694], [4.358, 5.069, 22.18], [4.466, 4.845, 16.1], [6.097, 4.162, 19.214], [4.357, 10.316, 22.194], [6.112, 6.181, 21.9], [6.026, 9.25, 19.254], [9.606, 3.651, 21.698], [0.857, 5.067, 22.18], [2.655, 8.596, 19.455], [8.345, 5.549, 16.396], [2.607, 0.929, 21.898], [9.534, 8.751, 19.56], [4.356, 8.942, 23.665], [9.631, 3.908, 19.581], [7.853, 3.694, 23.653], [3.43, 1.419, 18.878], [9.596, 9.934, 17.862], [9.608, 2.4, 23.282], [2.607, 8.903, 21.71], [4.354, 3.697, 23.651], [0.858, 10.315, 22.194], [8.138, 10.185, 20.038], [2.213, 8.834, 17.342], [0.719, 4.928, 20.182], [3.101, 10.141, 16.131], [7.494, 7.809, 19.39], [7.859, 5.067, 22.183], [0.857, 6.501, 23.711], [7.652, 0.631, 16.115], [4.358, 1.258, 23.71], [6.104, 3.657, 21.696], [6.105, 8.904, 21.71], [1.93, 6.821, 19.087], [7.86, 4.807, 19.954], [0.858, 1.257, 23.712], [0.86, 3.696, 23.651], [9.748, 2.012, 19.465], [2.608, 7.648, 23.289], [6.522, 0.739, 18.646], [7.863, 6.501, 23.714], [9.607, 0.924, 21.902], [6.11, 0.929, 21.9], [4.424, 0.195, 17.599], [2.866, 3.412, 15.358], [2.125, 2.998, 18.9], [0.875, 9.614, 19.973], [9.609, 6.179, 21.896], [9.606, 8.9, 21.709], [4.357, 6.502, 23.709], [5.941, 1.546, 16.834], [7.856, 10.314, 22.196], [6.108, 2.405, 23.281], [1.721, 10.615, 14.73], [2.578, 4.906, 19.455], [7.702, 2.943, 17.752], [2.238, 1.224, 17.182], [2.608, 2.406, 23.279], [4.091, 10.419, 20.072], [2.606, 6.181, 21.895], [4.46, 4.963, 20.068], [8.395, 8.024, 15.544], [8.481, 1.009, 18.412], [7.858, 1.256, 23.715], [9.609, 7.647, 23.289], [0.858, 8.942, 23.665], [6.109, 7.65, 23.291], [6.404, 8.701, 17.228], [7.853, 8.941, 23.667], [2.828, 4.962, 17.411], [5.568, 3.243, 15.819], [-0.059, 4.33, 17.782], [4.272, 2.213, 13.729], [0.472, 4.547, 15.482], [5.909, 5.406, 17.726], [4.39, 4.639, 13.777], [2.563, 2.932, 12.26], [8.648, 3.712, 14.112], [1.71, 4.848, 13.652], [1.7, 9.38, 12.78], [4.947, 0.579, 15.26], [5.266, 6.686, 15.507], [0.934, 6.602, 16.92], [6.413, 9.261, 14.952], [10.026, 10.385, 15.699], [3.866, 8.79, 14.682], [7.512, 0.246, 12.526], [8.237, 8.451, 13.082], [7.556, 7.023, 17.496], [8.998, 3.778, 16.115], [2.767, 6.389, 15.043]]}, "notes_on_the_results": {"known_limit": "Where our DFT code holds a lanthanide's 4f shell in the core, it uses pslibrary's PAW files with an added f projector. That projector was set by agreement with VASP, so a repeat in VASP isn't wholly independent. "}, "run_times": ["melt and quench of 2 cells with the learned potential PET-MAD, 64 runs (165 atoms): 2,134 to 5,197 s each on 4 vCPUs (AMD EPYC, Intel Xeon).", "r²SCAN relaxation in our DFT code, 128 runs (165 atoms): 143 to 984 s each on 16 vCPUs (AMD EPYC, Intel Xeon).", "HSE06 single point in our DFT code, 4 runs (165 atoms): 661 to 1,002 s each on 16 vCPUs (AMD EPYC, Intel Xeon)."]}